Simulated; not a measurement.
{"formula": "Sr2CoO2Cl2", "space_group": "I4/mmm", "property": "infrared spectrum", "method": {"name": "r²SCAN+U (U = 2.3 eV on Co), from the harmonic vibrations at Γ and the Born charges, with those charges from Berry phases, and with the electronic permittivity in HSE06", "program": "dft", "known_error": "In our tests of r²SCAN on 200 measured infrared and Raman lines of 41 crystals, half of the frequencies were within 1.6% and nine in ten within 7%, soft ones worst, but no intensity was compared with a measurement; none of those tests was on a magnet."}, "notes": ["In our tests HSE06's electronic permittivity was 5% below the measured one in MnO, and 7 to 25% below PBEsol+U's in four oxides.", "By symmetry, the optical modes are 2A1g + 2Eg, seen in Raman spectra alone; 3A2u + 4Eu, seen in infrared spectra alone; and B2u, seen in neither.", "Only a few kinds of bond are examined in naming a mode's motion, so it may also stretch others.", "The magnetic order has less symmetry than the atoms, and the modes are averaged over its domains, so any splitting that it causes is left out.", "The lines are at their harmonic, transverse frequencies. Stability away from Γ wasn't calculated. Intensities are areas, averaged over directions and for a mole of the formula as it's written. A relative one has the largest as 100, and is null where symmetry forbids the line. Brackets give the direction of the field that is absorbed. Only the main shares of the kinetic energy are given.", "The remaining notes are on the crystal's structure and ground state.", "In our tests on oxides, the gap in r²SCAN with a U missed measured ones by 0.5 eV on average, and was about as often too wide as too narrow.", "r²SCAN+U can choose the wrong magnetic order, or give one to a crystal that really has none."], "structure": {"cell": {"a": 4.057, "c": 15.214}, "sites": [["Sr", "4e", 0, 0, 0.3927], ["Co", "2a", 0, 0, 0], ["O", "4c", 0, 0.5, 0], ["Cl", "4e", 0, 0, 0.1799]], "relaxed_in": "r²SCAN+U (U = 2.3 eV on Co)", "starting_structure": "a calculated one from the Materials Project"}, "values": {"infrared_active_lines": 7, "strongest_line_cm-1": 291, "its_intensity_km_per_mol": 1314, "total_intensity_km_per_mol": 2950, "highest_polar_longitudinal_frequency_cm-1": 567, "lines": [{"frequency_cm-1": 92, "symmetry": "Eg", "relative_intensity": null, "raman_active": true, "kinetic_energy": "Sr 86%"}, {"frequency_cm-1": 135, "symmetry": "A2u (∥ c)", "relative_intensity": 17, "raman_active": false, "kinetic_energy": "Cl 66%, Co 30%"}, {"frequency_cm-1": 140, "symmetry": "A2u (∥ c)", "relative_intensity": 6, "raman_active": false, "kinetic_energy": "Co 49%, Sr 41%"}, {"frequency_cm-1": 144, "symmetry": "Eu (⊥ c)", "relative_intensity": 8, "raman_active": false, "kinetic_energy": "Cl 75%"}, {"frequency_cm-1": 168, "symmetry": "A1g", "relative_intensity": null, "raman_active": true, "kinetic_energy": "Cl 52%, Sr 48%"}, {"frequency_cm-1": 170, "symmetry": "Eg", "relative_intensity": null, "raman_active": true, "kinetic_energy": "Cl 86%"}, {"frequency_cm-1": 171, "symmetry": "Eu (⊥ c)", "relative_intensity": 27, "raman_active": false, "kinetic_energy": "Sr 42%, Co 41%"}, {"frequency_cm-1": 217, "symmetry": "A1g", "relative_intensity": null, "raman_active": true, "kinetic_energy": "Sr 52%, Cl 48%"}, {"frequency_cm-1": 248, "symmetry": "B2u", "relative_intensity": null, "raman_active": false, "kinetic_energy": "O 100%"}, {"frequency_cm-1": 291, "symmetry": "Eu (⊥ c)", "relative_intensity": 100, "raman_active": false, "kinetic_energy": "O 78%, Co 21%"}, {"frequency_cm-1": 361, "symmetry": "A2u (∥ c)", "relative_intensity": 22, "raman_active": false, "kinetic_energy": "O 89%"}, {"frequency_cm-1": 515, "symmetry": "Eu (⊥ c)", "relative_intensity": 45, "raman_active": false, "kinetic_energy": "O 93%", "motion": "stretches Co–O"}]}, "ground_state": {"method": "r²SCAN+U", "program": "dft", "energy_above_hull_meV_per_atom": 0, "magnetic_order": "antiferromagnetic"}, "notes_on_the_results": {"notes": ["The Born charges, as means over directions and each element's atoms, are 2.47 for Sr, 2.16 for Co, −2.29 for O and −1.27 for Cl. A line's dipole needn't follow from the mean Born charges, since their principal values run from 1.30 to 2.58 for Co and from −2.96 to −1.60 for O."]}, "run_times": {"this_property": ["r²SCAN+U finite-difference Γ-point phonons with their ground state (14 atoms, 75 k-points, spin-polarised): 11 min on 16 vCPUs (AMD EPYC).", "r²SCAN+U single point with Berry-phase polarisation, 6 runs (14 atoms, 5×5×5 k-mesh, spin-polarised): 16 to 43 s each on 4 vCPUs (AMD EPYC), summing to 3.3 min.", "r²SCAN+U single point with Berry-phase polarisation, 5 runs (14 atoms, 5×5×5 k-mesh, spin-polarised): 21 to 50 s each on 16 vCPUs (AMD EPYC), summing to 2.9 min.", "HSE06 single point (14 atoms, 3×3×3 k-mesh, spin-polarised): 97 s on 16 vCPUs (AMD EPYC).", "HSE06 DFPT permittivity and Born charges with their ground state (14 atoms, 3×3×3 k-mesh, further k-points of its own for the field's response, spin-polarised): 2.2 min on 32 vCPUs (AMD EPYC).", "Together these used 5.6 vCPU-hours."]}}